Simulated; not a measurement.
{"formula": "ZnMn2O4", "space_group": "I4_1/amd", "property": "formation and cohesive energy", "units": {"formation energy": "eV per atom", "cohesive energy": "eV per atom"}, "notes": ["The measured volume is a single paper's, mostly at room temperature, and other papers' can differ from it by 1 or 2%.", "These energies are for 0 K, without zero-point motion, and without spin–orbit coupling unless their method names it.", "The starting structure is a measured one from the Crystallography Open Database, with 14 atoms in the primitive cell.", "The ground states with a U are in r²SCAN+U (U = 1.7 eV on Mn) and PBE+U (U = 3.9 eV on Mn).", "Each ground state has the lowest of a few collinear magnetic orders, which needn't be the real crystal's.", "A method without structure_from relaxed the crystal itself. Its time sums all of its runs on this crystal, with any search of magnetic orders. A method with structure_from starts from that ground state, whose runs its time leaves out, and so does one with relaxed_again_from, which then relaxes the crystal by its own method. Runs on elements and free atoms, which many crystals share, are mostly left out too. Machines differ, so like runs' times can differ severalfold. K-points are counted before symmetry."], "calculated": {"GGAs": [{"method": "BLYP", "program": "our DFT code", "values": {"formation energy": -1.743}, "volume_above_measured_percent": 6.4, "magnetic_order": "antiferromagnetic", "vCPU_hours": 0.65, "longest_run": "Our DFT code, BLYP single point (28 atoms, 128 k-points, spin-polarised): 44 s on 4 vCPUs (Intel Xeon)"}, {"method": "PBE", "program": "our DFT code", "values": {"formation energy": -1.612}, "volume_above_measured_percent": 2.7, "magnetic_order": "antiferromagnetic", "vCPU_hours": 0.42, "longest_run": "Our DFT code, PBE relaxation (14 atoms, 5×5×5 k-mesh, spin-polarised, 6 steps): 24 s on 4 vCPUs (Intel Xeon)"}, {"method": "PBEsol", "program": "our DFT code", "values": {"formation energy": -1.619}, "volume_above_measured_percent": -2.1, "magnetic_order": "antiferromagnetic", "vCPU_hours": 0.58, "longest_run": "Our DFT code, PBEsol single point (28 atoms, 128 k-points, spin-polarised): 45 s on 4 vCPUs (Intel Xeon)"}, {"method": "revPBE", "program": "our DFT code", "values": {"formation energy": -1.517}, "volume_above_measured_percent": 5.8, "magnetic_order": "antiferromagnetic", "vCPU_hours": 0.4, "longest_run": "Our DFT code, revPBE relaxation (14 atoms, 5×5×5 k-mesh, spin-polarised, 7 steps): 26 s on 4 vCPUs (Intel Xeon)"}, {"method": "RPBE", "program": "our DFT code", "values": {"formation energy": -1.523}, "volume_above_measured_percent": 6.9, "magnetic_order": "antiferromagnetic", "vCPU_hours": 0.44, "longest_run": "Our DFT code, RPBE relaxation (14 atoms, 5×5×5 k-mesh, spin-polarised, 7 steps): 27 s on 4 vCPUs (Intel Xeon)"}], "GGAs with dispersion forces": [{"method": "BEEF-vdW", "program": "VASP 6.6.1", "values": {"formation energy": -1.697}, "volume_above_measured_percent": 5.0, "magnetic_order": "antiferromagnetic"}, {"method": "optB86b-vdW", "program": "VASP 6.6.1", "values": {"formation energy": -1.769}, "volume_above_measured_percent": -0.2, "magnetic_order": "antiferromagnetic"}, {"method": "optB88-vdW", "program": "VASP 6.6.1", "values": {"formation energy": -1.854}, "volume_above_measured_percent": 1.1, "magnetic_order": "antiferromagnetic"}, {"method": "PBE+D3", "program": "our DFT code", "values": {"formation energy": -1.639}, "volume_above_measured_percent": 0.6, "magnetic_order": "antiferromagnetic", "vCPU_hours": 0.46, "longest_run": "Our DFT code, PBE+D3 single point (28 atoms, 54 k-points, spin-polarised, light settings): 27 s on 4 vCPUs (Intel Xeon)"}, {"method": "rev-vdW-DF2", "program": "VASP 6.6.1", "values": {"formation energy": -1.755}, "volume_above_measured_percent": 0.2, "magnetic_order": "antiferromagnetic"}, {"method": "revPBE+D3", "program": "our DFT code", "values": {"formation energy": -1.553}, "volume_above_measured_percent": 1.3, "magnetic_order": "antiferromagnetic", "vCPU_hours": 0.49, "longest_run": "Our DFT code, revPBE+D3 single point (28 atoms, 54 k-points, spin-polarised, light settings): 27 s on 4 vCPUs (Intel Xeon)"}, {"method": "rVV10", "program": "VASP 6.6.1", "values": {"formation energy": -1.788}, "volume_above_measured_percent": 3.2, "magnetic_order": "antiferromagnetic"}, {"method": "vdW-DF-cx", "program": "VASP 6.6.1", "values": {"formation energy": -1.706}, "volume_above_measured_percent": -1.3, "magnetic_order": "antiferromagnetic", "notes_on_the_results": {"notes": ["Its formation energy is from hcp Zn (space group P6_3/mmc), antiferromagnetic fcc Mn (space group Fm-3m, not its usual form) and O₂ molecules."]}}, {"method": "vdW-DF2", "program": "VASP 6.6.1", "values": {"formation energy": -1.926}, "volume_above_measured_percent": 8.3, "magnetic_order": "antiferromagnetic"}, {"method": "vdW-DF3-opt2", "program": "VASP 6.6.1", "values": {"formation energy": -1.78}, "volume_above_measured_percent": -0.4, "magnetic_order": "antiferromagnetic", "notes_on_the_results": {"notes": ["Its formation energy is from hcp Zn (space group P6_3/mmc), antiferromagnetic fcc Mn (space group Fm-3m, not its usual form) and O₂ molecules."]}}], "meta-GGAs": [{"method": "LAK", "program": "VASP 6.6.1", "values": {"formation energy": -2.082}, "volume_above_measured_percent": 2.9, "magnetic_order": "antiferromagnetic"}, {"method": "revTPSS", "program": "VASP 6.6.1", "notes": ["In our tests this functional took one or more elements, which it isn't run on, to energies that seem too low by over 0.1 eV per atom. A compound could do the same."], "values": {"formation energy": -1.635}, "volume_above_measured_percent": 0.3, "magnetic_order": "antiferromagnetic"}, {"method": "r²SCAN", "program": "our DFT code", "values": {"formation energy": -1.992, "cohesive energy": 4.75}, "volume_above_measured_percent": -0.5, "magnetic_order": "antiferromagnetic", "vCPU_hours": 0.54, "longest_run": "Our DFT code, r²SCAN single point (28 atoms, 36 k-points, spin-polarised, light settings): 24 s on 4 vCPUs (Intel Xeon)", "notes_on_the_results": {"notes": ["Its formation energy is from hcp Zn (space group P6_3/mmc), antiferromagnetic δ-Mn (space group Im-3m, lower in r²SCAN than its usual form) and O₂ molecules."]}}, {"method": "r²SCAN+D3", "program": "our DFT code", "values": {"formation energy": -2.011}, "volume_above_measured_percent": -1.3, "magnetic_order": "antiferromagnetic", "vCPU_hours": 0.54, "longest_run": "Our DFT code, r²SCAN+D3 single point (28 atoms, 36 k-points, spin-polarised, light settings): 24 s on 4 vCPUs (Intel Xeon)"}, {"method": "r²SCAN+D4", "program": "our DFT code", "values": {"formation energy": -2.044}, "volume_above_measured_percent": 1.6, "magnetic_order": "antiferromagnetic", "vCPU_hours": 0.55, "longest_run": "Our DFT code, r²SCAN+D4 single point (28 atoms, 32 k-points, spin-polarised, light settings): 30 s on 4 vCPUs (Intel Xeon)"}, {"method": "r²SCAN+rVV10", "program": "our DFT code", "values": {"formation energy": -2.038, "cohesive energy": 4.9}, "volume_above_measured_percent": -1.5, "magnetic_order": "antiferromagnetic", "vCPU_hours": 0.54, "longest_run": "Our DFT code, r²SCAN+rVV10 single point (28 atoms, 36 k-points, spin-polarised, light settings): 27 s on 4 vCPUs (Intel Xeon)", "notes_on_the_results": {"notes": ["Its formation energy is from hcp Zn (space group P6_3/mmc), antiferromagnetic δ-Mn (space group Im-3m, lower in r²SCAN+rVV10 than its usual form) and O₂ molecules."]}}, {"method": "SCAN", "program": "VASP 6.6.1", "values": {"formation energy": -1.994}, "volume_above_measured_percent": -1.1, "magnetic_order": "antiferromagnetic"}], "functionals with a Hubbard U": [{"method": "PBE+U", "program": "our DFT code", "is_fitted_to_such_measurements": true, "notes": ["The reference energies of O₂, F₂, Cl₂ and each metal with a U, and most values of U, were fitted to measured formation enthalpies, which may have included this crystal's."], "values": {"formation energy": -1.904}, "volume_above_measured_percent": 4.8, "magnetic_order": "antiferromagnetic", "vCPU_hours": 0.52, "longest_run": "Our DFT code, PBE+U relaxation (14 atoms, 5×5×5 k-mesh, spin-polarised, 6 steps): 33 s on 4 vCPUs (Intel Xeon)"}, {"method": "r²SCAN+U", "program": "our DFT code", "is_fitted_to_such_measurements": true, "notes": ["The reference energies of O₂, F₂, Cl₂ and each metal with a U, and most values of U, were fitted to measured formation enthalpies, which may have included this crystal's."], "values": {"formation energy": -1.97}, "volume_above_measured_percent": 0.3, "magnetic_order": "antiferromagnetic", "vCPU_hours": 0.58, "longest_run": "Our DFT code, r²SCAN+U search for the lowest filling of the orbitals (14 atoms, 16 k-points, spin-polarised, light settings): 27 s on 4 vCPUs (Intel Xeon)"}], "hybrid functionals": [{"method": "B3LYP", "program": "our DFT code", "values": {"formation energy": -2.003}, "volume_above_measured_percent": 2.9, "magnetic_order": "antiferromagnetic", "vCPU_hours": 2.2, "longest_run": "Our DFT code, B3LYP relaxation (14 atoms, 32 k-points, spin-polarised, 6 steps): 85 s on 16 vCPUs (Intel Xeon)"}, {"method": "HSE06", "program": "our DFT code", "values": {"formation energy": -1.852}, "volume_above_measured_percent": 0.1, "magnetic_order": "antiferromagnetic", "vCPU_hours": 2.2, "longest_run": "Our DFT code, HSE06 relaxation (14 atoms, 32 k-points, spin-polarised, 5 steps): 90 s on 16 vCPUs (Intel Xeon)"}, {"method": "HSEsol", "program": "our DFT code", "values": {"formation energy": -1.939}, "volume_above_measured_percent": -2.9, "magnetic_order": "antiferromagnetic", "vCPU_hours": 3.3, "longest_run": "Our DFT code, HSEsol relaxation (14 atoms, 32 k-points, spin-polarised, 5 steps): 2.8 min on 16 vCPUs (AMD EPYC)"}, {"method": "PBE0", "program": "our DFT code", "values": {"formation energy": -1.867}, "volume_above_measured_percent": 0.0, "magnetic_order": "antiferromagnetic", "vCPU_hours": 2.1, "longest_run": "Our DFT code, PBE0 relaxation (14 atoms, 32 k-points, spin-polarised, 5 steps): 79 s on 16 vCPUs (Intel Xeon)"}, {"method": "r²SCAN0", "program": "our DFT code", "values": {"formation energy": -2.014}, "volume_above_measured_percent": -1.8, "magnetic_order": "antiferromagnetic", "vCPU_hours": 2.2, "longest_run": "Our DFT code, r²SCAN0 relaxation (14 atoms, 32 k-points, spin-polarised, 5 steps): 92 s on 16 vCPUs (AMD EPYC)"}, {"method": "r²SCANh", "program": "our DFT code", "values": {"formation energy": -2.016}, "volume_above_measured_percent": -1.0, "magnetic_order": "antiferromagnetic", "vCPU_hours": 1.7, "longest_run": "Our DFT code, r²SCANh single point (14 atoms, 32 k-points, spin-polarised): 48 s on 16 vCPUs (AMD EPYC)"}]}, "without_a_value": [{"methods": ["AM05 in VASP"], "why": "It ran, and gave no value of this that we count. Its report says: Elemental O couldn't be calculated in AM05, so there is no formation energy."}, {"methods": ["r²SCAN-L in VASP"], "why": "Our set-up doesn't run it."}, {"methods": ["OFR2 in VASP"], "why": "Our set-up doesn't run it."}], "notes_on_the_results": {"notes_on_several_methods": [{"methods": ["BLYP", "PBE", "PBEsol", "revPBE", "RPBE", "BEEF-vdW"], "note": "Its formation energy is from hcp Zn (space group P6_3/mmc), α-Mn (space group I-43m, taken as ferrimagnetic, unlike the real metal) and O₂ molecules."}, {"methods": ["optB86b-vdW", "optB88-vdW", "PBE+D3", "rev-vdW-DF2", "revPBE+D3", "rVV10", "vdW-DF2", "revTPSS"], "note": "Its formation energy is from hcp Zn (space group P6_3/mmc), antiferromagnetic γ-Mn (space group I4/mmm, not its usual form) and O₂ molecules."}, {"methods": ["LAK", "r²SCAN+D3", "r²SCAN+D4", "SCAN", "B3LYP", "HSE06", "HSEsol", "PBE0", "r²SCAN0", "r²SCANh"], "note": "Its formation energy is from hcp Zn (space group P6_3/mmc), antiferromagnetic δ-Mn (space group Im-3m, not its usual form) and O₂ molecules."}]}}